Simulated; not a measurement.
{"formula": "TlCoSbF6", "space_group": "P3", "property": "effective masses", "method": {"name": "r²SCAN+U without spin–orbit coupling or phonons, as the bare bands' conductivity masses, averaged over each edge's carriers at 300 K", "program": "The DFT code and BoltzTraP2 26.3.1"}, "notes": ["A carrier's mass is the harmonic mean over directions.", "The distance to the next band is the least at one k-point, among the states within 0.1 eV of the edge.", "A density-of-states mass is that of one band with both spins which would hold as many carriers.", "The moments are held in their order, which a real crystal may have lost at 300 K. Another order, even of nearly the same energy, can halve or double a heavy mass.", "These masses can depend strongly on the U, and with the same U two codes differed by a quarter in one of our tests. Real carriers in such a crystal may hop as small polarons, which are left out.", "Coordinates of k are in the reciprocal axes of the conventional cell.", "The remaining notes are on the crystal's structure and ground state.", "In our tests on five chlorides and bromides, the gap in r²SCAN with a U was up to 1.5 eV too narrow. We have tested no fluoride, whose gap may be several eV too narrow.", "r²SCAN+U can choose the wrong magnetic order, or give one to a crystal that really has none."], "caution": "Some of these results are doubtful; see the notes after them.", "values": {"electron_mass_mₑ": 34, "electron_masses_by_direction_mₑ": {"in the ab plane": 37, "along c": 30}, "electron_density_of_states_mass_mₑ": 10, "effective_density_of_conduction_states_at_300_K_per_cm3": 8.4e+20, "conduction_bottom_at": "Γ", "distance_to_the_next_conduction_band_of_its_spin_eV": 0.4, "distance_to_the_conduction_bottom_of_the_other_spin_eV": 0.39, "hole_mass_mₑ": 7.8, "hole_masses_by_direction_mₑ": {"in the ab plane": 5.6, "along c": 35}, "hole_density_of_states_mass_mₑ": 8.0, "effective_density_of_valence_states_at_300_K_per_cm3": 5.7e+20, "valence_top_at": "near k = (0.31, 0.33, 0.37)", "distance_to_the_next_valence_band_of_its_spin_eV": 0.21, "distance_to_the_valence_top_of_the_other_spin_eV": 0.39}, "structure": {"cell": {"a": 5.772, "c": 5.363}, "sites": [["Tl", "1a", 0, 0, 0], ["Co", "1b", "1/3", "2/3", 0.4574], ["Sb", "1c", "2/3", "1/3", 0.525], ["F", "3d", 0.0651, 0.3396, 0.638], ["F", "3d", 0.4444, 0.4094, 0.2738]], "relaxed_in": "r²SCAN+U (U = 2.3 eV on Co)", "starting_structure": "a calculated one from the Alexandria database"}, "ground_state": {"method": "r²SCAN+U", "program": "dft", "energy_above_hull_meV_per_atom": 82, "magnetic_order": "ferromagnetic", "kind_of_order_is_decided_in_this_method": false}, "notes_on_the_results": {"notes": ["HSE06 puts the conduction bottom at K, so the electrons' masses may differ from these.", "The remaining notes are on the crystal's structure and ground state.", "The crystal's relaxation began in space group P1 with 9 atoms in the primitive cell, and ended within 0.03 Å of the higher symmetry of space group P3.", "The magnetic order is undecided, since the lowest states are too close to rank with confidence.", "The gap depends on the order: in r²SCAN+U and on the same k-points, another state, with opposed spins and no net moment, has a gap that is 0.10 eV wider."], "on_the_method": {"known_error": "We have no test on magnets or on bands as narrow as its electrons' and holes', whose masses depend strongly on the functional and the U, and whose real carriers often hop as small polarons."}}, "run_times": {"this_property": ["r²SCAN+U single point with band energies, 5 runs (9 atoms, 288 k-points, spin-polarised): from 20 s (bands at 1 k-point) to 69 s (bands at 291 k-points) on 16 vCPUs, summing to 3.2 min.", "BoltzTraP2, band interpolation and Boltzmann transport (9 atoms, 8 bands, 421 irreducible k-points): 5 s on 4 vCPUs (AMD EPYC).", "Together these used 52 vCPU-minutes."]}}